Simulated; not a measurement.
{"formula": "CrRh4Ir", "space_group": "Cmmm", "property": "magnetic moments under pressure", "method": {"name": "r²SCAN, from cells of slightly less and more volume with the shape and atoms relaxed, at 0 K", "program": "dft", "known_error": "In our tests of r²SCAN on three strongly magnetic metals, the net moment's fall with pressure was within 12% of the measured one in two of them, but three times too small in YFe₂, and in 29 crystals whose d ln m/d ln V was 1 or more, another meta-GGA found no magnetic order in half, and typically differed by a factor of two in the rest."}, "notes": ["The values leave out spin–orbit coupling.", "The remaining notes are on the crystal's structure and ground state.", "r²SCAN can give a metal moments that are too large, or that the real one lacks, and can choose the wrong order."], "structure": {"cell": {"a": 3.79, "b": 11.401, "c": 3.789}, "sites": [["Cr", "2a", 0, 0, 0], ["Rh", "4i", 0, 0.3365, 0], ["Rh", "4j", 0, 0.1641, 0.5], ["Ir", "2c", 0.5, 0, 0.5]], "relaxed_in": "r²SCAN", "starting_structure": "a calculated one from the Alexandria database"}, "values": {"log_moment_slope_with_log_volume": 2.69, "hydrostatic_bulk_modulus_GPa": 261}, "ground_state": {"method": "r²SCAN", "program": "dft", "energy_above_hull_meV_per_atom": 0, "magnetic_order": "ferromagnetic"}, "notes_on_the_results": {"notes": ["With 2% less and more volume (steps of 0.02 in ln V), and the shape and atoms relaxed, in the same magnetic order, the pressure changes by +5.50 and −4.96 GPa, which is a bulk modulus of 261 GPa. Each 1% of volume changes a by 0.33%, b by 0.34% and c by 0.33%.", "The integral of the spin density's size, which is 0.71 μB per atom, changes by −5.37% when squeezed and by +5.37% when stretched, so d ln m/d ln V is 2.69. The net moment changes by −0.003 and −0.007 μB per formula unit."]}, "run_times": {"this_property": ["r²SCAN relaxation in a fixed cell, 6 runs (6 atoms, 972 k-points, spin-polarised): from 13 s (2 steps) to 29 s (3 steps) on 16 vCPUs (AMD EPYC), summing to 2.0 min."]}}